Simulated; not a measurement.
{"material": "amorphous SiO₂/largely crystalline HfO₂ with an oxide layer of 50% Ge and 50% Ra", "family": "dipole layers between amorphous silica and largely crystalline hafnia", "design": {"dopant": "Ra", "codopant": "Ge", "share": 50}, "added_cations_1e14_per_cm2": {"Ge": 3.63, "Ra": 3.63}, "method": "Learned potentials made this structure. NEP89 quenched the two films, and PET-MAD relaxed them, and then, with every mass set to 25 u, melted the middle of the stack at 5000 K, held it at 3200 K for 4.5 ps, cooled it to 1400 K in 9 ps and then to 100 K, and relaxed it. r²SCAN at 500 eV (PAW, Γ point, dipole correction) then relaxed it for up to 12 steps, towards 0.12 eV/Å. Atoms tagged 0 stayed where the potentials put them, and those tagged 2 moved as one body. The undoped stacks' and crystalline oxides' values were calculated beforehand in the DFT code, with the same PAW files. A threshold shift is the vacuum step of a blank, which is the same stack with a layer of HfO₂, less this stack's.", "check_against_measurements": "This method missed its check: for six elements, differences between mean shifts were 0.32 V off, where 0.25 was allowed and predicting no change gives 0.44. That supports a large change's direction, and not its size. The other quantities are unchecked. No measured shift was compared for Ge. No measured shift was compared for Ra.", "limits": "There is no silicon channel, gate metal or fixed charge, and the layer was put at the interface by hand. The potentials have no explicit long-range electrostatics. PET-MAD's energies favour large dipoles more than r²SCAN's do, so it probably exaggerates differences between layers. The slab's free faces can set its gap. The melt's height is fixed by an assumed volume for each oxide, which the added thickness mostly repeats.", "note": "This is one small glass. Its step scatters from glass to glass by 0.6 to 1.2 V, depending on the layer, so only the mean of many is a prediction. A state's shares are as the DFT code divides it among the atoms, and another division would give other shares.", "zero_of_the_shifts": "The blank only adds HfO₂ to HfO₂, which should shift nothing, yet its vacuum step lies 0.26 ± 0.05 V from that of the stack with no layer, for an unknown cause. So the zero of these shifts is unsure by about that much, and those from the blank were mostly more negative than the measured ones.", "threshold_shift_of_all_cells_V": {"mean": -0.895, "standard_error": 0.082, "cells": 118, "mean_from_the_stack_with_no_layer": -0.644}, "r2SCAN": {"vacuum_step_hafnia_less_silica_eV": -1.17, "slab_gap_eV": 3.952, "highest_filled_state_shares": {"Si": 0.0, "O": 0.95, "Hf": 0.04, "Ra": 0.0, "Ge": 0.01}, "lowest_empty_state_shares": {"Si": 0.01, "O": 0.52, "Hf": 0.37, "Ra": 0.05, "Ge": 0.04}, "threshold_shift_V": -0.431, "largest_force_left_eV_per_angstrom": 0.059, "dopants": {"Ge": {"effective_coordination_number": 4.08, "oxygen_bond_angstrom": 1.763, "share_of_its_oxygens_on_Si": 0.18, "share_of_its_oxygens_on_Hf": 0.71}, "Ra": {"effective_coordination_number": 5.56, "oxygen_bond_angstrom": 2.825, "share_of_its_oxygens_on_Si": 0.09, "share_of_its_oxygens_on_Hf": 0.83}}, "Si_O_Si_bridges": 45, "oxygens_on_one_Si": 6, "O_O_bonds": 0}, "structure_from_the_learned_potentials": {"cell_angstrom": [10.5, 10.5, 30.0], "elements": "Si Si Si Si O Si O O O O O O O O Si O Si O O O O Si Si O Si O Si Si O Si O Si O O Si O O Si Si O Si O O O Si O Si O O O O O O O O Si O O O Si O O O O O O Si O O O Si O O O O Hf Hf Hf O O Hf O Hf O Hf O O Hf O O Hf Hf O O Hf Hf O O Hf Hf O O O O Hf O O Hf O Hf O O Hf O O O O O O O Hf O O O O Hf Hf O O O O O Hf Hf O O O O O O O O Hf Hf Ra O O Ra O O O Ge Ra O Ra O O O O Ge O Ge Ge O", "tags": "10110101010010101001100110010000001010010001110011011111001011010101111012222222211112211112212111111122111221212121221211121121221112221212222211111111111111111111", "positions_angstrom": [[5.539, 10.454, 12.038], [0.029, 0.477, 6.481], [5.849, 3.009, 12.454], [1.425, 0.996, 10.166], [0.359, 4.674, 5.842], [9.396, 2.458, 11.19], [9.82, 3.483, 7.864], [8.806, 1.114, 11.923], [0.684, 6.24, 8.052], [6.968, 9.691, 12.2], [0.181, 1.954, 5.83], [3.672, 9.9, 8.134], [10.25, 7.411, 10.311], [10.15, 7.222, 5.853], [4.555, 3.902, 9.794], [7.643, 7.976, 5.931], [10.324, 6.078, 9.383], [6.54, 6.491, 7.729], [8.519, 3.264, 5.561], [5.076, 10.364, 10.486], [1.334, 8.088, 12.348], [5.299, 6.483, 8.741], [2.772, 0.63, 7.532], [3.801, 7.352, 12.746], [8.426, 10.055, 11.62], [7.267, 3.893, 7.784], [9.726, 9.904, 9.002], [1.946, 4.833, 11.018], [4.418, 3.445, 8.233], [9.18, 8.419, 6.358], [9.658, 9.838, 5.682], [4.358, 3.107, 6.662], [4.987, 6.878, 5.65], [2.139, 1.494, 8.76], [10.445, 4.801, 13.061], [1.559, 10.446, 6.69], [3.057, 8.775, 10.484], [0.732, 6.16, 6.422], [6.57, 6.749, 6.141], [5.238, 8.01, 9.319], [3.713, 6.039, 6.313], [9.44, 8.628, 7.977], [3.912, 6.239, 7.917], [5.47, 3.117, 10.879], [4.268, 9.287, 9.543], [2.55, 6.298, 10.793], [8.556, 4.02, 8.738], [9.779, 0.637, 7.926], [5.788, 1.407, 12.673], [9.942, 6.307, 12.657], [2.232, 6.563, 5.92], [0.266, 2.114, 10.459], [5.3, 5.356, 9.872], [9.417, 8.965, 12.33], [8.408, 3.165, 10.119], [10.329, 7.703, 11.896], [7.074, 5.351, 5.49], [8.817, 5.601, 9.062], [9.981, 4.62, 14.593], [9.993, 3.36, 6.253], [0.512, 4.871, 10.255], [0.824, 4.922, 17.438], [3.708, 4.437, 5.965], [0.593, 10.073, 9.856], [3.584, 1.677, 6.574], [1.514, 4.599, 12.6], [7.146, 3.866, 6.159], [3.047, 3.836, 10.433], [2.335, 0.876, 11.443], [8.466, 9.91, 10.014], [2.723, 7.674, 11.588], [5.812, 2.971, 5.929], [6.053, 9.315, 19.727], [0.74, 6.669, 24.457], [7.743, 6.668, 24.45], [4.242, 0.05, 22.979], [5.992, 2.714, 24.08], [7.742, 0.052, 22.981], [5.992, 4.185, 22.687], [9.494, 6.713, 22.494], [9.491, 2.714, 24.086], [6.656, 2.733, 15.502], [4.879, 6.865, 16.869], [4.358, 8.764, 17.445], [0.719, 9.855, 19.047], [5.993, 6.712, 22.494], [9.493, 4.185, 22.695], [5.875, 7.253, 20.482], [0.794, 2.9, 20.827], [4.239, 5.632, 20.749], [8.481, 3.166, 14.633], [7.743, 5.3, 22.976], [7.738, 3.862, 24.507], [0.83, 0.249, 20.868], [0.742, 5.302, 22.982], [2.502, 3.793, 17.36], [3.079, 3.234, 19.132], [5.333, 1.04, 18.575], [2.585, 6.752, 20.434], [2.339, 1.797, 20.432], [2.084, 8.294, 19.108], [9.314, 1.433, 14.944], [2.489, 1.465, 22.497], [2.491, 9.438, 22.696], [9.465, 2.206, 20.474], [10.004, 1.234, 18.814], [0.751, 5.946, 20.728], [0.74, 0.052, 22.982], [5.994, 1.462, 22.496], [10.173, 1.345, 16.799], [2.488, 6.716, 22.498], [3.28, 5.768, 17.232], [4.242, 5.3, 22.978], [1.304, 2.334, 16.552], [4.244, 6.667, 24.452], [7.258, 3.537, 13.019], [9.491, 9.436, 22.69], [4.243, 3.859, 24.505], [4.177, 0.518, 20.885], [5.993, 9.434, 22.69], [6.171, 0.882, 20.338], [8.077, 0.075, 20.741], [7.556, 5.48, 20.867], [0.741, 1.419, 24.457], [5.85, 6.621, 18.579], [9.26, 6.336, 20.189], [2.492, 2.714, 24.082], [4.727, 3.654, 13.487], [7.74, 9.11, 24.507], [0.739, 9.112, 24.508], [7.401, 2.461, 20.265], [9.032, 6.168, 18.11], [3.978, 9.63, 19.157], [2.491, 7.964, 24.084], [4.243, 9.109, 24.506], [0.742, 3.862, 24.51], [4.048, 8.195, 20.653], [7.742, 1.419, 24.456], [7.817, 7.836, 20.476], [4.241, 1.417, 24.451], [2.492, 4.186, 22.693], [9.491, 1.465, 22.5], [5.992, 7.962, 24.08], [9.491, 7.963, 24.08], [6.177, 0.083, 16.254], [4.503, 9.905, 13.165], [0.446, 10.014, 17.003], [2.103, 1.053, 13.879], [2.591, 8.986, 14.872], [9.396, 4.085, 19.512], [3.918, 3.108, 16.081], [8.136, 9.258, 19.466], [0.829, 7.502, 16.207], [8.98, 3.292, 16.809], [5.97, 3.988, 18.855], [5.761, 5.27, 15.909], [8.067, 9.881, 17.857], [5.297, 7.917, 15.114], [9.842, 8.46, 19.47], [4.027, 8.458, 14.086], [9.722, 3.434, 12.478], [9.672, 4.552, 17.842], [5.258, 3.778, 15.188], [2.465, 0.471, 18.854]]}, "structure_after_r2SCAN": {"cell_angstrom": [10.5, 10.5, 30.0], "elements": "Si Si Si Si O Si O O O O O O O O Si O Si O O O O Si Si O Si O Si Si O Si O Si O O Si O O Si Si O Si O O O Si O Si O O O O O O O O Si O O O Si O O O O O O Si O O O Si O O O O Hf Hf Hf O O Hf O Hf O Hf O O Hf O O Hf Hf O O Hf Hf O O Hf Hf O O O O Hf O O Hf O Hf O O Hf O O O O O O O Hf O O O O Hf Hf O O O O O Hf Hf O O O O O O O O Hf Hf Ra O O Ra O O O Ge Ra O Ra O O O O Ge O Ge Ge O", "tags": "10110101010010101001100110010000001010010001110011011111001011010101111012222222211112211112212111111122111221212121221211121121221112221212222211111111111111111111", "positions_angstrom": [[5.525, 10.478, 12.008], [0.029, 0.477, 6.481], [5.85, 3.029, 12.326], [1.414, 1.006, 10.173], [0.359, 4.674, 5.842], [9.393, 2.465, 11.164], [9.82, 3.483, 7.864], [8.791, 1.128, 11.887], [0.684, 6.24, 8.052], [6.956, 9.723, 12.173], [0.181, 1.954, 5.83], [3.672, 9.9, 8.134], [10.239, 7.435, 10.261], [10.15, 7.222, 5.853], [4.539, 3.91, 9.777], [7.643, 7.976, 5.931], [10.321, 6.079, 9.379], [6.54, 6.491, 7.729], [8.519, 3.264, 5.561], [5.071, 10.374, 10.458], [1.322, 8.038, 12.291], [5.299, 6.483, 8.741], [2.772, 0.63, 7.532], [3.851, 7.342, 12.58], [8.414, 10.073, 11.592], [7.267, 3.893, 7.784], [9.726, 9.904, 9.002], [1.934, 4.86, 11.0], [4.418, 3.445, 8.233], [9.18, 8.419, 6.358], [9.658, 9.838, 5.682], [4.358, 3.107, 6.662], [4.987, 6.878, 5.65], [2.139, 1.494, 8.76], [10.409, 4.838, 13.016], [1.559, 10.446, 6.69], [3.02, 8.81, 10.436], [0.732, 6.16, 6.422], [6.57, 6.749, 6.141], [5.23, 8.007, 9.322], [3.713, 6.039, 6.313], [9.44, 8.628, 7.977], [3.912, 6.239, 7.917], [5.494, 3.054, 10.748], [4.265, 9.29, 9.534], [2.513, 6.317, 10.667], [8.556, 4.02, 8.738], [9.779, 0.637, 7.926], [5.749, 1.44, 12.628], [9.865, 6.316, 12.576], [2.232, 6.563, 5.92], [0.234, 2.114, 10.394], [5.294, 5.359, 9.873], [9.404, 8.976, 12.285], [8.388, 3.164, 10.104], [10.306, 7.708, 11.85], [7.074, 5.351, 5.49], [8.817, 5.601, 9.062], [9.93, 4.672, 14.54], [9.993, 3.36, 6.253], [0.494, 4.864, 10.245], [0.76, 4.924, 17.31], [3.708, 4.437, 5.965], [0.589, 10.077, 9.853], [3.584, 1.677, 6.574], [1.498, 4.698, 12.588], [7.146, 3.866, 6.159], [3.049, 3.854, 10.45], [2.294, 0.917, 11.467], [8.449, 9.92, 9.986], [2.699, 7.668, 11.501], [5.812, 2.971, 5.929], [6.023, 9.37, 19.521], [0.671, 6.772, 24.242], [7.674, 6.772, 24.235], [4.174, 0.153, 22.764], [5.923, 2.817, 23.865], [7.674, 0.155, 22.766], [5.923, 4.288, 22.472], [9.426, 6.816, 22.279], [9.423, 2.817, 23.871], [6.544, 2.793, 15.355], [4.788, 6.926, 16.665], [4.362, 8.844, 17.218], [0.664, 9.906, 18.834], [5.925, 6.816, 22.279], [9.424, 4.288, 22.481], [5.821, 7.279, 20.241], [0.737, 2.958, 20.603], [4.166, 5.714, 20.552], [8.394, 3.216, 14.545], [7.674, 5.403, 22.762], [7.67, 3.965, 24.292], [0.779, 0.307, 20.661], [0.674, 5.405, 22.767], [2.428, 3.819, 17.129], [3.034, 3.26, 18.878], [5.275, 1.06, 18.343], [2.536, 6.838, 20.222], [2.284, 1.862, 20.202], [2.019, 8.345, 18.858], [9.076, 1.434, 14.857], [2.42, 1.568, 22.282], [2.422, 9.541, 22.481], [9.395, 2.282, 20.274], [9.969, 1.307, 18.634], [0.69, 6.042, 20.53], [0.672, 0.155, 22.768], [5.925, 1.565, 22.282], [10.065, 1.356, 16.638], [2.42, 6.819, 22.284], [3.18, 5.808, 16.934], [4.174, 5.404, 22.763], [1.183, 2.376, 16.331], [4.175, 6.77, 24.238], [7.257, 3.56, 12.87], [9.422, 9.539, 22.476], [4.174, 3.962, 24.29], [4.112, 0.61, 20.667], [5.924, 9.537, 22.475], [6.104, 0.952, 20.105], [8.031, 0.159, 20.54], [7.482, 5.586, 20.651], [0.673, 1.522, 24.242], [5.78, 6.654, 18.341], [9.206, 6.442, 19.993], [2.423, 2.817, 23.868], [4.712, 3.752, 13.27], [7.672, 9.214, 24.292], [0.67, 9.215, 24.293], [7.328, 2.514, 20.049], [8.984, 6.239, 17.897], [3.949, 9.719, 18.9], [2.422, 8.067, 23.869], [4.174, 9.212, 24.292], [0.674, 3.965, 24.295], [4.004, 8.27, 20.4], [7.674, 1.522, 24.241], [7.751, 7.911, 20.273], [4.173, 1.52, 24.237], [2.424, 4.29, 22.479], [9.423, 1.568, 22.285], [5.924, 8.066, 23.865], [9.422, 8.066, 23.865], [6.245, 0.04, 15.989], [4.502, 9.921, 13.134], [0.386, 10.069, 16.796], [2.334, 1.072, 13.981], [2.62, 8.82, 14.788], [9.301, 4.164, 19.351], [3.785, 3.126, 15.774], [8.067, 9.339, 19.277], [0.786, 7.438, 16.157], [8.854, 3.358, 16.69], [6.133, 4.014, 18.395], [5.68, 5.307, 15.731], [8.059, 10.002, 17.685], [5.39, 7.918, 14.934], [9.785, 8.511, 19.282], [4.054, 8.403, 13.959], [9.734, 3.452, 12.431], [9.605, 4.608, 17.688], [5.166, 3.839, 14.986], [2.4, 0.522, 18.634]]}, "run_times": ["melt and quench of 2 cells with the learned potential PET-MAD, 64 runs (164 atoms): 2,034 to 4,594 s each on 4 vCPUs (AMD EPYC, Intel Xeon).", "r²SCAN relaxation, 128 runs (164 atoms): 271 to 3,019 s each on 16 vCPUs (AMD EPYC, Intel Xeon).", "HSE06 single point, 4 runs (164 atoms): 438 to 837 s each on 16 vCPUs (AMD EPYC, Intel Xeon)."]}